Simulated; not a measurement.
{"molecule": "SnHMe2", "what": "The cross section and rate for the ionisation of hydridodimethyltin by electrons, with its polarisability, in the gas", "formula": "C2H7Sn", "ligands": {"Me": "methyl"}, "about": "Each species is calculated as one molecule in vacuum, in its lowest form found. Molecules are chosen to fill series, and some have never been made.", "series": ["The ions of MHMe2, in the gas", "The ions of SnMe2X, in the gas", "The ions of SnHX2, in the gas", "The ions of SnHₙMe2, in the gas", "The ions of SnH₃₋ₙMeₙ, in the gas", "The ions of SnHMeₙ, in the gas"], "method": {"structure": "The lowest form found of the neutral, a doublet, from starts that the learned potential OrbMol-v2 proposed. It was relaxed in ωB97X-D3(BJ), in PySCF.", "cross_section": "The binary-encounter-Bethe (BEB) model of Kim and Rudd (Phys. Rev. A 50, 3954), a formula with no fitted constant, on the binding and kinetic energies of Hartree–Fock orbitals from PySCF 2.15.1. Those are in def2-TZVP. The level with the largest share (94%) of the orbital that ωB97X-D3(BJ)'s ion lacks is moved to ωB97M-V's vertical ionisation energy, as is any that lies above that, and the others keep Hartree–Fock's energies, which are often too deep. The rates depend strongly on those levels, so they're rougher than the peak. It's the total over all the ions that a collision gives, but leaves out excitation followed by autoionisation. Orbitals of like energies are listed together. Atoms beyond Ne have that basis uncontracted, and SBKJC core potentials, after Huo and Kim (Chem. Phys. Lett. 319, 576). Ionisation from those cores is left out.", "on_G₀W₀'s_levels": "The same sum, on ωB97X-D3(BJ)'s orbitals in that basis, with their binding energies from PySCF's G₀W₀ (density-fitted, by analytic continuation), and with no level moved. Each estimates a band of the photoelectron spectrum, without spin–orbit coupling, though beyond about 20 eV a real band often breaks up into satellites. Levels that DFT puts deeper than 40 eV only keep DFT's energies, and are marked so. A level's make-up is Löwdin's, in the free atoms' orbitals. Each spin has levels of its own, which only roughly stand for the ion's multiplets.", "dipole_and_polarisability": "ωB97M-V without its VV10 term, in PySCF, with all electrons in x2c-TZVPPall and diffuse functions. The polarisability is the electronic part alone, from the dipole in small static fields."}, "checks_against_measurements": ["On 13 measured peak cross sections of main-group molecules (etchants, CO2 and halides of Si, Ga, Ge and Sn), BEB on Hartree–Fock's levels is off by a mean of 1.54 Å² (20.6%), and it misses the limits that were set beforehand (20% in values, 50% in their differences, and 85% of those with the right sign). Its mean signed error is -9.8%, and its largest is 3.71 Å². Its differences between related molecules are 38% off, and 10 of the 11 that are clearly not zero have the right sign. On those 13, BEB on G₀W₀'s levels is off by 22.7%, and misses the limits too. On 7 more (alcohols, oxides of nitrogen and C2H2), which are too few to judge, the two are off by 12.5% and 20.6%, or 16.1% and 19.5% with a rough value for SiMe4.", "The rates, and the cross sections away from the peak, aren't checked.", "On 240 measured photoelectron bands up to 20 eV, of 50 small closed-shell molecules with no metal (matched in order), G₀W₀ is off by a mean of 0.24 eV (1.6%) and at most 1.0 eV, which passes the limit of 3% that was set beforehand. On 58 measured first bands of closed shells, many with heavy atoms, G₀W₀ is off by a mean of 0.15 eV (1.3%) and at most 0.5 eV, which passes the limit of 3% that was set beforehand. Radicals' aren't checked.", "On 16 measured polarisabilities (of hydrides, halides, three metallocenes and OsO4), ωB97M-V is off by a mean of 0.31 Å³ (3.6%), which passes the limit of 6% that was set beforehand, as do its trends. It had no case like this one, so this counts as unchecked."], "vertical_ionisation_energy_eV": {"ωB97M-V": 7.51, "PBE0-D3(BJ)": 7.51, "r²SCAN-D4": 7.58, "B2GP-PLYP-D3(BJ)": 7.49, "CCSD(T)": 7.53}, "Hartree–Fock_orbitals_[binding_eV,kinetic_eV,electrons]": [[8.1, 13.6, 1, "moved to the ionisation energy"], [10.5, 24.4, 1], [10.9, 24.9, 1], [11.0, 17.6, 1], [11.4, 17.6, 1], [14.9, 25.5, 5], [15.2, 24.5, 3], [15.9, 14.0, 1], [16.9, 12.6, 1], [25.1, 32.2, 3], [25.5, 30.7, 1], [305.1, 435.9, 4]], "BEB_cross_section_Å²": {"8 eV": 0.102, "10 eV": 0.525, "12 eV": 1.16, "15 eV": 2.34, "20 eV": 4.98, "30 eV": 8.32, "50 eV": 10.6, "70 eV": 10.7, "100 eV": 10.0, "200 eV": 7.56, "500 eV": 4.25, "1000 eV": 2.53}, "its_peak": {"eV": 62, "Å²": 10.8}, "BEB_rate_coefficient_for_Maxwellian_electrons_m³_per_s": {"kT = 2 eV": {"value": 6.7e-16, "with_the_methods'_highest_and_lowest_ionisation_energies": [6.4e-16, 6.7e-16]}, "kT = 3 eV": {"value": 3.8e-15, "with_the_methods'_highest_and_lowest_ionisation_energies": [3.8e-15, 3.9e-15]}, "kT = 5 eV": {"value": 2e-14, "with_the_methods'_highest_and_lowest_ionisation_energies": [2e-14, 2e-14]}, "kT = 10 eV": {"value": 8.8e-14, "with_the_methods'_highest_and_lowest_ionisation_energies": [8.7e-14, 8.8e-14]}}, "on_G₀W₀'s_levels": {"G₀W₀_levels_[binding_eV,kinetic_eV,electrons,make-up]": [[7.8, 14.3, 1, "64% Sn 5p"], [10.1, 25.3, 1, "72% C 2p"], [10.4, 25.7, 1, "72% C 2p"], [10.6, 18.2, 1, "42% H 1s, 29% C 2p"], [11.0, 18.3, 1, "44% H 1s, 28% C 2p"], [14.1, 26.0, 5, "59% C 2p, 38% H 1s"], [14.3, 24.8, 3, "59% C 2p, 36% H 1s"], [15.0, 13.7, 1, "40% Sn 5s, 32% C 2p"], [15.6, 13.2, 1, "46% Sn 5s, 29% C 2p"], [22.1, 32.9, 3, "52% C 2s, 39% H 1s"], [22.4, 31.0, 1, "51% C 2s, 38% H 1s"], [279.2, 435.5, 4, "99% C 1s", "DFT's"]], "BEB_cross_section_Å²": {"8 eV": 0.0434, "10 eV": 0.427, "12 eV": 1.18, "15 eV": 2.59, "20 eV": 5.52, "30 eV": 9.14, "50 eV": 11.4, "70 eV": 11.6, "100 eV": 10.8, "200 eV": 8.08, "500 eV": 4.53, "1000 eV": 2.69}, "its_peak": {"eV": 61, "Å²": 11.6}, "BEB_rate_coefficient_for_Maxwellian_electrons_m³_per_s": {"kT = 2 eV": 6.4e-16, "kT = 3 eV": 4e-15, "kT = 5 eV": 2.1e-14, "kT = 10 eV": 9.6e-14}, "agreement": "Its first level, at 7.76 eV, is 3% above ωB97M-V's vertical ionisation energy without its spin–orbit shift. Its peak is 8% above that on Hartree–Fock's levels, and its rate at kT = 3 eV is 3% above theirs."}, "in_ωB97M-V": {"dipole_moment_D": 0.69, "mean_polarisability_Å³": 10.9}, "atoms_in_ωB97X-D3(BJ)_Å": "Sn 0.000 0.000 0.000; H 1.525 0.719 -0.367; C -1.110 1.359 1.244; H -0.568 1.569 2.166; H -1.258 2.295 0.699; H -2.084 0.936 1.490; C -1.084 -0.278 -1.837; H -2.058 -0.725 -1.639; H -1.230 0.697 -2.310; H -0.528 -0.922 -2.519", "run_times": ["ωB97X-D3(BJ) relaxations of a neutral species, with its vibrations, and its single points in four functionals and with spin–orbit coupling, and its ions at that structure, its Hartree–Fock orbitals and its dipole in small fields, in PySCF (10 atoms): 455 s on 4 vCPUs (AMD EPYC).", "ωB97X-D3(BJ) single points of a neutral and its cation, with the neutral's Hartree–Fock orbitals and G0W0 levels, in PySCF (10 atoms): 52 s on 4 vCPUs (Intel Xeon)."]}